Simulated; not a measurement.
{"series": "CH3C(CH2)NCHC*, on the clean faces of conductors", "what_changes": "the face", "about": "These values are gathered from the members' own records, and the series may have further members that aren't given here. A pair of members is compared in the methods that have both. The methods disagree on it if two put it in opposite orders, each by more than any stated margin, and it's otherwise too close to tell if one is within that margin. Signs are counted likewise. A percentage is null where the mean size is within the margin. Agreement between methods doesn't show that they're right.", "quantities": [{"quantity": "the energy of 5 CH4(g) + NH3(g) → CH3C(CH2)NCHC* + 8.5 H2(g), in eV", "methods_and_checks": ["Plane-wave PAW DFT. rev-vdW-DF2 made the structures and vibrations, from starts that learned potentials proposed, and r²SCAN+rVV10, optB88-vdW and RPBE are single points on those structures. optB88-vdW is close kin to rev-vdW-DF2, so their agreement shows little, and RPBE has no dispersion, so it binds large fragments too weakly. A star marks what is adsorbed. Each fragment is alone in its cell on a clean face, where a film that grows is crowded and rough. Energies are electronic, with no zero-point energy unless they say so. Against 9 binding energies of H, O and small molecules on Ru, Rh and Ir, derived from measurements, the mean absolute error was 0.33 eV (29% of the mean size) in rev-vdW-DF2, 0.49 (43%) in r²SCAN+rVV10, 0.33 (29%) in optB88-vdW and 0.29 (25%) in RPBE. In rev-vdW-DF2, all of them were too strong. RPBE's error is mostly that of NH₃ and two alkanes, which it binds too weakly or not at all. In rev-vdW-DF2, 7 differences between them of over 0.2 eV (0.61 on average) were 25% off, and 100% had the right sign. So rev-vdW-DF2 missed our pass mark (0.2 eV and 25%, with differences under 50% off and 85% right in sign). Trends between faces are barely tested. No measured case had a halogen, a precursor or a large ligand, or was on Mo or a compound."], "members": [{"member": "CoSi₂(111)", "rev-vdW-DF2": 5.84, "r²SCAN+rVV10": 6.35, "optB88-vdW": 5.85, "RPBE": 7.75}, {"member": "NiSi₂(111)", "rev-vdW-DF2": 6.06, "r²SCAN+rVV10": 6.79, "optB88-vdW": 5.93, "RPBE": 7.88}, {"member": "δ-Ni₂Si(100)", "note": "It moves an atom of the slab by 0.8 Å, so it doesn't simply lie on the face as that was cut.", "rev-vdW-DF2": 5.54, "r²SCAN+rVV10": 6.16, "optB88-vdW": 5.51, "RPBE": 7.72}], "agreement": {"margin": 0.05, "all methods but RPBE": {"on_each_member's_sign": {"agree": 3, "disagree": 0}, "on_each_pair's_order": {"agree": 3, "disagree": 0}}, "all methods": {"on_each_member's_sign": {"agree": 3, "disagree": 0}, "on_each_pair's_order": {"agree": 2, "disagree": 0, "too_close_to_tell": 1}}, "r²SCAN+rVV10 against rev-vdW-DF2": {"on_each_member's_sign": {"agree": 3, "disagree": 0}, "on_each_pair's_order": {"agree": 3, "disagree": 0}, "mean_difference": 0.62, "mean_absolute_difference_as_percent_of_the_mean_size": 10.7, "mean_absolute_difference_in_changes_between_members_as_percent_of_their_mean_size": 42.3}, "optB88-vdW against rev-vdW-DF2": {"on_each_member's_sign": {"agree": 3, "disagree": 0}, "on_each_pair's_order": {"agree": 3, "disagree": 0}, "mean_difference": -0.05, "mean_absolute_difference_as_percent_of_the_mean_size": 1.0, "mean_absolute_difference_in_changes_between_members_as_percent_of_their_mean_size": 26.9}, "RPBE against rev-vdW-DF2": {"on_each_member's_sign": {"agree": 3, "disagree": 0}, "on_each_pair's_order": {"agree": 2, "disagree": 0, "too_close_to_tell": 1}, "mean_difference": 1.97, "mean_absolute_difference_as_percent_of_the_mean_size": 33.9, "mean_absolute_difference_in_changes_between_members_as_percent_of_their_mean_size": 69.2}}}]}